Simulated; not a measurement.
{"formula": "La2Hf2O7", "space_group": "Fd-3m", "property": "orbital make-up of the electronic states", "method": {"name": "r²SCAN, with Löwdin's projections of the states", "program": "our DFT code", "known_error": "In our tests on 61 crystals, our DFT code and VASP agreed within 0.05 eV on a centre and 1 point on a share nine times in ten, but another choice of orbitals often changes a share by 10 to 60% of itself, and typically moves a centre by 0.1 eV, or by 0.3 for an early metal's d and 0.7 for a metal's p."}, "notes": ["Our DFT code projects the states on free atoms' orbitals, made orthogonal by Löwdin's method, and our own script averages over energy, so counts and shares are approximate.", "A shell's centre is the mean energy of the middle 80% of its filled states, over all its element's atoms, and its marks are the means around their 10% and 90% points. Its count includes its share of the bonds, so a formally empty shell has one too.", "What a shell has below the lowest energy that is counted, as in the 2s bands of N, O and F, is left out, so its count can be short.", "Energies are from the valence-band top, and states are counted down to −12 eV. A shell may have gaps between its marks, so its centre is a mean and needn't be a level. Weight in a distant band can pull a mark far out, and the centre too.", "The shares of the highest filled and the lowest empty state are means over any states that are degenerate with them. Those within 0.3 eV can differ, since a flatter band nearby can outweigh that state.", "The rest of the states lies in shells that aren't named, such as most elements' outer s, or in no orbital, as between the atoms. Most metals' empty p shells aren't projected on, so their neighbours' counts and shares take in part of that weight.", "The d shell of La is wide enough to take in part of the neighbours' states, so its weight in the filled states can be too high.", "The f shell of La is empty in the free atom, so its count is mixed in from other states, and its weight in the filled states depends much on the projection.", "r²SCAN puts the empty f levels of La too low, so their share of the lowest empty states can be too high.", "These states are calculated without spin–orbit coupling, which would split Hf 5d.", "The remaining notes are on the crystal's structure and ground state.", "The gap in r²SCAN is typically 20 to 30% too narrow, by our tests."], "caution": "The crystal's structure or ground state is in some doubt; see the notes after the results.", "values": {"filled_shells": {"La 5d": {"electrons_per_atom": 1.1, "centre_eV": -2.39, "lower_mark_eV": -3.4, "upper_mark_eV": -0.9}, "La 4f": {"electrons_per_atom": 0.2, "centre_eV": -1.38, "lower_mark_eV": -2.8, "upper_mark_eV": -0.5}, "Hf 5d": {"electrons_per_atom": 1.7, "centre_eV": -2.73, "lower_mark_eV": -3.6, "upper_mark_eV": -1.2}, "O 2p": {"electrons_per_atom": 4.9, "centre_eV": -1.77, "lower_mark_eV": -3.3, "upper_mark_eV": -0.5}}, "shares_within_0.3_eV_of_the_valence_band_top_percent": {"O 2p": 94, "La 4f": 1, "La 5d": 1, "Hf 5d": 1, "the rest": 3}, "shares_within_0.3_eV_of_the_conduction_band_bottom_percent": {"La 4f": 38, "La 5d": 35, "Hf 5d": 15, "O 2p": 7, "the rest": 4}, "shares_of_the_highest_filled_state_percent": {"O 2p": 96, "La 4f": 1, "the rest": 3}, "shares_of_the_lowest_empty_state_percent": {"La 5d": 41, "La 4f": 36, "Hf 5d": 14, "O 2p": 5, "the rest": 4}}, "structure": {"origin_choice": 2, "cell": {"a": 10.773}, "sites": [["La", "16c", 0, 0, 0], ["Hf", "16d", 0.5, 0.5, 0.5], ["O", "8a", 0.125, 0.125, 0.125], ["O", "48f", 0.42, 0.125, 0.125]], "relaxed_in": "r²SCAN", "starting_structure": "a calculated one from the Materials Project"}, "ground_state": {"method": "r²SCAN", "program": "our DFT code", "energy_above_hull_meV_per_atom": 0, "magnetic_order": "none"}, "notes_on_the_results": {"notes": ["The remaining notes are on the crystal's structure and ground state.", "Learned potentials relaxed some other structures of this formula and put them higher, and DFT didn't calculate them, so one may still be lower."]}, "run_times": {"this_property": ["Our DFT code, r²SCAN single point with density of states (22 atoms, 4×4×4 k-mesh, 9×9×9 k-mesh for the density of states): 16 s on 16 vCPUs (AMD EPYC)."]}}